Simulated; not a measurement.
{"formula": "SrO", "space_group": "Fm-3m", "property": "relaxed structure and ground state", "method": {"name": "PBE0", "program": "dft", "in_general": "The crystal is relaxed with density functional theory in a plane-wave PAW code, using PBE0, a hybrid functional with a quarter of exact exchange, with spin. DFT starts from a learned potential's guess (PET-MAD or PET-OMat) where that lies near the starting structure, and from the starting structure too where the guess goes far. A few collinear magnetic orders are tried wherever a moment survives, and the relaxation keeps the starting symmetry unless such an order lowers it. All this is at 0 K, for perfectly ordered crystals, without zero-point energy, spin–orbit coupling, a Hubbard U or long-range dispersion forces. Here r²SCAN relaxes each crystal first and searches its magnetic orders. PBE0 then relaxes it again on a coarser k-mesh, and its energy is corrected to the usual mesh by the change that r²SCAN shows between the two. In HSE06, where we tested it, that leaves an error of about 2 meV per atom in an insulator, and up to 20 in a metal. Where both functionals give a crystal no moments and a gap of over 0.15 eV, and r²SCAN shows that the coarser mesh displaces its structure, that is corrected in the same way."}, "structure": {"cell": {"a": 5.153}, "sites": [["Sr", "4a", 0, 0, 0], ["O", "4b", 0.5, 0.5, 0.5]], "relaxed_in": "PBE0", "starting_structure": "a measured one from the Crystallography Open Database", "before_relaxation": {"space_group": "Fm-3m", "cell": {"a": 5.143}, "sites": [["Sr", "4a", 0, 0, 0], ["O", "4b", 0.5, 0.5, 0.5]]}}, "values": {"volume_Å3_per_atom": 17.1, "density_g_per_cm3": 5.03, "formation_energy_eV_per_atom": -2.792, "band_gap_eV": 5.53, "least_direct_gap_eV": 5.63, "magnetic_order": "none"}, "measured": ["Measured at 298 K: a = 5.161 Å (Verbraeken et al., Journal of Materials Chemistry, 2009; COD 7200689). The relaxed volume is 0.5% smaller.", "The calculation began from the structure of COD 7102430 (Hayward, Chemical Communications, 2004, doi:10.1039/b312792c)."], "notes_on_the_results": {"notes": ["Relaxed SrO: space group Fm-3m, 2 atoms in the primitive cell, 17.10 Å³ per atom, 5.03 g/cm³", "Neighbours: Sr has 6 O at 2.58 Å [SrO₆ octahedron]. O has 6 Sr at 2.58 Å. The shortest Sr–Sr distance is 3.64 Å.", "Formation energy: −2.792 eV per atom, from fcc Sr (space group Fm-3m) and O₂ molecules.", "Magnetism: no moments.", "r²SCAN had relaxed the crystal to 17.17 Å³ per atom.", "Band gap (PBE0): 5.53 eV, indirect, from Γ to X. The least direct gap is 5.63 eV, at X. On this structure r²SCAN's gap is 3.80 eV, and its least direct gap is 3.88 eV."]}, "run_times": {"this_calculation": ["r²SCAN single point, 4 runs (2 atoms): from 1 s (10×10×10 k-mesh) to 2 s (7×7×7 k-mesh, spin-polarised) on 4 vCPUs (Intel Xeon), summing to 5 s.", "r²SCAN relaxation (2 atoms, 7×7×7 k-mesh, 4 steps): 2 s on 4 vCPUs (Intel Xeon).", "PBE0 relaxation (2 atoms, 5×5×5 k-mesh, 4 steps): 5 s on 16 vCPUs (Intel Xeon).", "r²SCAN single point with band energies, 3 runs (2 atoms, 7×7×7 k-mesh): from 1 s (bands at 68 k-points) to 1 s (bands at 6 k-points) on 4 vCPUs (Intel Xeon), summing to 3 s.", "PBE0 single point with band energies (2 atoms, 5×5×5 k-mesh, bands at 2 k-points): 5 s on 16 vCPUs (Intel Xeon).", "Together these used 3.3 vCPU-minutes."]}}